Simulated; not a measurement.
{"formula": "Ba3Lu4O9", "space_group": "R3", "property": "orbital make-up of the electronic states", "method": {"name": "r²SCAN, with Löwdin's projections of the states", "program": "our DFT code", "known_error": "In our tests on 61 crystals, our DFT code and VASP agreed within 0.05 eV on a centre and 1 point on a share nine times in ten, but another choice of orbitals often changes a share by 10 to 60% of itself, and typically moves a centre by 0.1 eV, or by 0.3 for an early metal's d and 0.7 for a metal's p."}, "notes": ["Our DFT code projects the states on free atoms' orbitals, made orthogonal by Löwdin's method, and our own script averages over energy, so counts and shares are approximate.", "A shell's centre is the mean energy of the middle 80% of its filled states, over all its element's atoms, and its marks are the means around their 10% and 90% points. Its count includes its share of the bonds, so a formally empty shell has one too.", "What a shell has below the lowest energy that is counted, as in the 2s bands of N, O and F, is left out, so its count can be short.", "Energies are from the valence-band top, and states are counted down to −12 eV, or −17 for Ba 5p. A shell may have gaps between its marks, so its centre is a mean and needn't be a level. Weight in a distant band can pull a mark far out, and the centre too.", "The shares of the highest filled and the lowest empty state are means over any states that are degenerate with them. Those within 0.3 eV can differ, since a flatter band nearby can outweigh that state.", "The rest of the states lies in shells that aren't named, such as most elements' outer s, or in no orbital, as between the atoms. At the lowest empty state it is so large that the named shells are a poor description. Most metals' empty p shells aren't projected on, so their neighbours' counts and shares take in part of that weight.", "The empty d shell of Ba is projected on for the shares, and not for the counts.", "The d shells of Ba and Lu are wide enough to take in part of the neighbours' states, so their weight in the filled states can be too high.", "r²SCAN puts Lu's filled 4f levels too high, so their centre is too shallow, and their share of the highest filled states can be too high.", "These states are calculated without spin–orbit coupling, which would split Ba 5p and Lu 4f.", "The remaining notes are on the crystal's structure and ground state.", "The gap in r²SCAN is typically 20 to 30% too narrow, by our tests."], "structure": {"cell": {"a": 5.999, "c": 24.866}, "sites": [["Ba", "3a", 0, 0, 0], ["Ba", "3a", 0, 0, 0.1617], ["Ba", "3a", 0, 0, 0.5829], ["Lu", "3a", 0, 0, 0.2987], ["Lu", "3a", 0, 0, 0.4234], ["Lu", "3a", 0, 0, 0.7373], ["Lu", "3a", 0, 0, 0.8623], ["O", "9b", 0.0009, 0.5413, 0.5808], ["O", "9b", 0.0137, 0.4429, 0.0247], ["O", "9b", 0.1133, 0.7645, 0.4684]], "relaxed_in": "r²SCAN", "starting_structure": "a calculated one from the Materials Project"}, "values": {"filled_shells": {"Ba 5p": {"electrons_per_atom": 5.9, "centre_eV": -11.19, "lower_mark_eV": -11.7, "upper_mark_eV": -10.3}, "Lu 5d": {"electrons_per_atom": 1.3, "centre_eV": -2.32, "lower_mark_eV": -4.6, "upper_mark_eV": -1.1}, "Lu 4f": {"electrons_per_atom": 14.0, "centre_eV": -1.56, "lower_mark_eV": -2.1, "upper_mark_eV": -0.9}, "O 2p": {"electrons_per_atom": 5.1, "centre_eV": -1.73, "lower_mark_eV": -3.0, "upper_mark_eV": -0.4}}, "shares_within_0.3_eV_of_the_valence_band_top_percent": {"O 2p": 70, "Lu 4f": 25, "Lu 5d": 2, "Ba 5d": 1, "the rest": 2}, "shares_within_0.3_eV_of_the_conduction_band_bottom_percent": {"Ba 5d": 50, "Lu 5d": 19, "O 2p": 8, "the rest": 23}, "shares_of_the_highest_filled_state_percent": {"O 2p": 74, "Lu 4f": 23, "Lu 5d": 1, "Ba 5d": 1, "the rest": 2}, "shares_of_the_lowest_empty_state_percent": {"Ba 5d": 16, "Lu 5d": 6, "O 2p": 4, "the rest": 74}}, "ground_state": {"method": "r²SCAN", "program": "our DFT code", "energy_above_hull_meV_per_atom": 0, "magnetic_order": "none"}, "notes_on_the_results": {"notes": ["The highest energy at which Ba 5p holds most of the states is −10.70 eV, and the next band begins 6.95 eV above that."]}, "run_times": {"this_property": ["Our DFT code, r²SCAN single point with density of states, 2 runs (16 atoms, 5×5×5 k-mesh, 11×11×11 k-mesh for the density of states): 1.8 to 2.6 min each on 16 vCPUs.", "Of these, the runs added for the analysis of the shells used 41 vCPU-minutes.", "Of these, the runs added for the analysis of the band edges used 29 vCPU-minutes."]}}